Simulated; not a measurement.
{"formula": "Ra2CaAmO6", "space_group": "P2_1/c", "property": "magnetic ground state among collinear orders", "method": {"name": "r²SCAN", "program": "dft", "known_error": "On compounds of Ce, Yb and the actinides in our tests, it told rightly whether a magnet has a net moment or is an antiferromagnet in 29 of 41, and gave moments to 30 of 43 that have no magnetic order."}, "notes": ["The moments are spins alone, and a site's is that within a sphere whose radius is about 0.4 of its atom's shortest bond.", "A label such as O1 counts that element's sites, in the structure's order.", "The values with spin–orbit coupling rest on a further run, with no atom moved and the spins started along c. All the others leave it out.", "The crystal's structure is within 0.1 Å of space group C2/m.", "Nearly all the compounds of Am and Ra from which the hull is built are copies of like elements' compounds, so a missing competing phase is likelier than usual.", "A partly filled 5f shell has several states in r²SCAN, and a calculation can end in one that is up to 0.1 eV per atom above the lowest, with another gap and another ranking of the magnetic orders. In our tests against measurement, r²SCAN bound trivalent americium too weakly, by about 0.8 eV for each Am atom, and tetravalent by 0.4. So it can make americium divalent where it really isn't.", "The moments on americium are the spins alone, without the orbital moment, which opposes the spin and is usually as large or larger. The real moments on americium, and their order, may be quite different, or they may vanish.", "r²SCAN puts the filled 5f levels of americium too high and the empty ones too low, so the real gap may be much wider than r²SCAN's, as it was by 1.5 to 2 eV in our tests of three dioxides."], "caution": "Some of these results are doubtful; see the notes after them.", "values": {"magnetic_order": "antiferromagnetic", "kind_of_order_is_decided_in_this_method": false, "net_moment_μB_per_formula_unit": 0.0, "site_moments_μB": {"Am": [3.19, -3.19], "O1": [0.08, -0.08], "O2": [0.13, -0.13], "O3": [0.11, -0.11]}, "with_spin_orbit": {"sizes_of_spin_moments_μB": {"Am": 2.92}}, "without_it_on_the_same_k_points": {"sizes_of_spin_moments_μB": {"Am": 3.19}}, "list_of_orders": [{"order": "the ground state's order (spins opposed in none of the Am–Am pairs at 6.14 Å and 3/5 at 6.17 Å)", "energy_meV_per_magnetic_atom": -0.4}, {"order": "parallel spins", "energy_meV_per_magnetic_atom": 0}, {"order": "spins opposed in all of the Am–Am pairs at 6.14 Å and 2/5 at 6.17 Å", "energy_meV_per_magnetic_atom": 1.2}, {"order": "spins opposed in none of the Am–Am pairs at 6.14 Å and 2/5 at 6.17 Å", "energy_meV_per_magnetic_atom": 2.0}]}, "structure": {"cell": {"a": 6.18, "b": 6.148, "c": 10.707, "beta": 125.26}, "sites": [["Ra", "4e", 0.2496, 0.0027, 0.75], ["Ca", "2a", 0, 0, 0], ["Am", "2d", 0.5, 0, 0.5], ["O", "4e", 0.2302, 0.0009, 0.2623], ["O", "4e", 0.2777, 0.7309, 0.0159], ["O", "4e", 0.285, 0.2593, 0.0159]], "relaxed_in": "r²SCAN", "starting_structure": "a guess, made by putting other elements into another crystal's structure, with its cell estimated from like compounds, by learned potentials and a fit to DFT's volumes"}, "ground_state": {"method": "r²SCAN", "program": "dft", "energy_above_hull_meV_per_atom": 0}, "notes_on_the_results": {"notes": ["By their coarse meshes of k-points, the list's energies can be several meV off.", "The magnetic order is undecided, since the lowest states are too close to rank with confidence. One of them has a net moment of 3.0 μB per formula unit, and the values are for another. Spins are parallel out to 6.15 Å, and opposed in 3/5 of the Am–Am pairs at 6.17 Å and in all at 8.72 Å. The spins form alternating (100) layers, 5.0 Å apart. With its spins parallel, the net moment is 3.00 μB per formula unit, which counts the spin outside the spheres too.", "This is the lowest state found from eight collinear starts. The list's distances and energies, per Am, are from rougher runs with fewer k-points, on the structure relaxed from parallel spins. With the two compared states relaxed and with the full k-points, this state lies 0.5 meV per Am below parallel spins. The gap depends on the order: in r²SCAN and on the same k-points, another state, with a net moment of 3.0 μB per formula unit, has a gap that is 0.12 eV narrower. The list leaves out further states, from +4.1 up.", "The ground state's band edges weren't searched for again with spin–orbit coupling, so its gap with that may be too wide."]}}